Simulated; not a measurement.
{"material": "amorphous SiO₂/largely crystalline HfO₂ with an oxide layer of 75% Tl and 25% La", "family": "dipole layers between amorphous silica and largely crystalline hafnia", "design": {"dopant": "Tl", "codopant": "La", "share": 25}, "added_cations_1e14_per_cm2": {"La": 1.81, "Tl": 5.44}, "method": "Learned potentials made this structure. NEP89 quenched the two films, and PET-MAD relaxed them, and then, with every mass set to 25 u, melted the middle of the stack at 5000 K, held it at 3200 K for 4.5 ps, cooled it to 1400 K in 9 ps and then to 100 K, and relaxed it. r²SCAN at 500 eV (PAW, Γ point, dipole correction) then relaxed it for up to 12 steps, towards 0.12 eV/Å. Atoms tagged 0 stayed where the potentials put them, and those tagged 2 moved as one body. The undoped stacks' and crystalline oxides' values were calculated beforehand in the DFT code, with the same PAW files. A threshold shift is the vacuum step of a blank, which is the same stack with a layer of HfO₂, less this stack's.", "check_against_measurements": "This method missed its check: for six elements, differences between mean shifts were 0.32 V off, where 0.25 was allowed and predicting no change gives 0.44. That supports a large change's direction, and not its size. The other quantities are unchecked. No measured shift was compared for Tl.", "limits": "There is no silicon channel, gate metal or fixed charge, and the layer was put at the interface by hand. The potentials have no explicit long-range electrostatics. PET-MAD's energies favour large dipoles more than r²SCAN's do, so it probably exaggerates differences between layers. The slab's free faces can set its gap. The melt's height is fixed by an assumed volume for each oxide, which the added thickness mostly repeats.", "note": "This is one small glass. Its step scatters from glass to glass by 0.6 to 1.2 V, depending on the layer, so only the mean of many is a prediction. A state's shares are as the DFT code divides it among the atoms, and another division would give other shares.", "zero_of_the_shifts": "The blank only adds HfO₂ to HfO₂, which should shift nothing, yet its vacuum step lies 0.26 ± 0.05 V from that of the stack with no layer, for an unknown cause. So the zero of these shifts is unsure by about that much, and those from the blank were mostly more negative than the measured ones.", "threshold_shift_of_all_cells_V": {"mean": -1.09, "standard_error": 0.087, "cells": 125, "mean_from_the_stack_with_no_layer": -0.82}, "r2SCAN": {"vacuum_step_hafnia_less_silica_eV": -0.868, "slab_gap_eV": 3.747, "highest_filled_state_shares": {"O": 0.64, "Si": 0.0, "Hf": 0.05, "Tl": 0.31, "La": 0.01}, "lowest_empty_state_shares": {"O": 0.36, "Si": 0.01, "Hf": 0.16, "Tl": 0.45, "La": 0.02}, "threshold_shift_V": -0.223, "largest_force_left_eV_per_angstrom": 0.075, "dopants": {"La": {"effective_coordination_number": 4.81, "oxygen_bond_angstrom": 2.368, "share_of_its_oxygens_on_Si": 0.56, "share_of_its_oxygens_on_Hf": 0.33}, "Tl": {"effective_coordination_number": 3.02, "oxygen_bond_angstrom": 2.577, "share_of_its_oxygens_on_Si": 0.37, "share_of_its_oxygens_on_Hf": 0.63}}, "Si_O_Si_bridges": 44, "oxygens_on_one_Si": 8, "O_O_bonds": 0}, "structure_from_the_learned_potentials": {"cell_angstrom": [10.5, 10.5, 29.0], "elements": "O O O Si O O Si Si O O O O O O Si O O Si Si O O O Si O O Si Si Si Si O O O Si Si O O O O O O O O O Si O Si O O O O O O Si Si Si O Si O Si O Si O O Si O Si Si O O O O O O O Hf Hf O O O Hf O O O Hf O Hf Hf O O O O Hf O Hf O O Hf O Hf O Hf O O Hf O Hf O O O O O O Hf O O O O Hf Hf Hf O O O O O Hf O Hf O O O Hf Hf Hf O O Hf O Hf O O O O O Tl O Tl Tl O O La Tl Tl O O Tl O La", "tags": "01010100010011000111100111110000001010000111001100110011100000001111001121211112211112222111111121111222212212222111221122211112121121122122112111111111111111", "positions_angstrom": [[1.491, 1.993, 8.679], [2.594, 3.717, 10.386], [9.067, 2.102, 5.173], [3.656, 0.187, 10.647], [9.126, 8.83, 7.33], [2.817, 5.714, 12.077], [10.117, 4.784, 8.055], [3.852, 3.66, 6.342], [1.049, 8.034, 7.397], [4.35, 9.289, 10.068], [8.272, 7.332, 5.33], [5.706, 0.946, 7.9], [7.603, 2.129, 9.593], [0.199, 10.167, 8.797], [5.2, 6.271, 6.956], [8.322, 10.027, 5.135], [3.523, 3.583, 7.902], [0.834, 0.852, 9.65], [2.228, 4.21, 11.907], [0.597, 4.395, 12.035], [9.025, 8.934, 11.493], [2.605, 4.09, 5.43], [10.39, 8.672, 8.333], [1.976, 0.144, 10.583], [9.178, 6.198, 11.526], [8.636, 2.036, 10.876], [7.664, 9.864, 11.338], [9.77, 4.713, 11.199], [1.323, 4.971, 5.804], [8.034, 4.657, 5.527], [4.728, 7.453, 5.95], [4.507, 6.543, 8.404], [7.152, 0.854, 8.651], [3.943, 8.838, 6.246], [2.725, 7.377, 10.122], [4.949, 4.838, 6.252], [10.116, 4.671, 9.628], [9.481, 3.463, 7.35], [6.614, 1.457, 5.454], [8.233, 0.871, 7.432], [0.058, 4.29, 5.064], [7.303, 10.102, 9.714], [4.105, 0.442, 12.151], [3.843, 7.992, 9.136], [1.112, 4.947, 7.432], [1.286, 8.006, 5.785], [10.15, 1.587, 10.483], [3.899, 1.543, 9.696], [4.82, 10.1, 5.82], [6.773, 6.34, 7.218], [8.686, 3.538, 11.504], [10.148, 7.665, 9.554], [9.26, 3.594, 5.733], [5.319, 1.043, 6.31], [2.896, 2.72, 9.145], [3.246, 8.2, 12.764], [4.95, 0.382, 16.77], [9.29, 6.03, 7.415], [9.034, 8.709, 5.706], [0.013, 8.662, 5.056], [8.076, 6.075, 6.334], [2.578, 8.879, 5.396], [1.52, 6.485, 5.307], [8.101, 0.973, 5.809], [6.572, 9.23, 12.278], [2.446, 7.266, 11.752], [9.906, 7.631, 11.15], [0.834, 7.621, 11.919], [3.565, 8.89, 7.825], [4.25, 2.17, 5.914], [5.312, 9.485, 17.548], [8.054, 0.894, 11.864], [6.844, 5.387, 23.237], [0.225, 1.914, 21.224], [4.131, 5.624, 23.337], [4.119, 9.501, 19.485], [5.987, 1.532, 17.294], [2.542, 8.623, 18.408], [8.707, 2.01, 18.107], [4.248, 1.721, 23.376], [8.155, 0.272, 23.379], [1.103, 1.719, 17.701], [7.152, 4.195, 20.035], [9.363, 8.848, 19.274], [5.677, 3.588, 12.029], [6.913, 7.314, 22.551], [1.349, 3.58, 21.768], [5.21, 7.337, 23.77], [10.429, 3.504, 23.356], [0.662, 6.466, 17.158], [4.328, 3.617, 19.56], [10.341, 2.153, 19.128], [2.595, 5.778, 15.276], [1.411, 10.145, 17.747], [8.11, 1.364, 20.853], [2.938, 5.733, 17.983], [9.506, 9.094, 23.172], [2.385, 6.204, 20.392], [4.289, 5.667, 19.482], [9.88, 4.342, 18.725], [7.153, 1.05, 18.9], [7.972, 8.072, 23.944], [8.258, 6.197, 21.406], [9.122, 5.124, 22.931], [5.639, 1.971, 21.944], [3.083, 2.418, 18.603], [2.662, 2.13, 22.295], [4.842, 5.411, 21.522], [0.072, 10.467, 19.584], [2.277, 5.036, 22.774], [2.926, 0.013, 23.536], [8.431, 9.028, 21.462], [6.333, 3.892, 21.789], [1.571, 3.518, 19.648], [3.167, 9.272, 21.27], [10.299, 7.032, 19.777], [10.205, 6.784, 23.417], [4.121, 8.951, 23.006], [2.364, 7.382, 16.56], [6.126, 7.588, 17.413], [4.579, 3.671, 23.851], [5.439, 0.032, 23.497], [7.966, 3.311, 22.835], [10.205, 9.107, 17.495], [7.919, 7.074, 18.455], [8.536, 5.577, 19.554], [3.311, 3.299, 16.803], [9.333, 1.816, 22.713], [3.524, 0.62, 17.549], [0.154, 0.366, 23.324], [4.958, 7.605, 19.304], [4.2, 4.996, 16.236], [6.775, 0.131, 21.871], [1.045, 5.627, 18.899], [4.9, 0.282, 15.169], [2.825, 7.364, 23.232], [1.635, 0.234, 21.803], [2.574, 0.719, 19.838], [1.241, 6.842, 22.025], [5.746, 8.785, 21.603], [7.731, 9.75, 18.658], [10.463, 5.052, 21.346], [0.783, 8.81, 22.14], [6.946, 7.975, 15.664], [5.948, 4.247, 9.834], [1.874, 9.225, 15.928], [5.918, 5.577, 13.007], [9.401, 7.958, 15.434], [5.588, 5.536, 17.748], [5.441, 4.189, 14.934], [4.768, 2.275, 13.514], [1.046, 3.914, 15.234], [1.645, 10.156, 13.537], [5.584, 0.35, 20.01], [4.417, 7.267, 16.184], [7.581, 3.777, 16.453], [2.686, 3.237, 13.076], [5.254, 8.691, 14.038]]}, "structure_after_r2SCAN": {"cell_angstrom": [10.5, 10.5, 29.0], "elements": "O O O Si O O Si Si O O O O O O Si O O Si Si O O O Si O O Si Si Si Si O O O Si Si O O O O O O O O O Si O Si O O O O O O Si Si Si O Si O Si O Si O O Si O Si Si O O O O O O O Hf Hf O O O Hf O O O Hf O Hf Hf O O O O Hf O Hf O O Hf O Hf O Hf O O Hf O Hf O O O O O O Hf O O O O Hf Hf Hf O O O O O Hf O Hf O O O Hf Hf Hf O O Hf O Hf O O O O O Tl O Tl Tl O O La Tl Tl O O Tl O La", "tags": "01010100010011000111100111110000001010000111001100110011100000001111001121211112211112222111111121111222212212222111221122211112121121122122112111111111111111", "positions_angstrom": [[1.491, 1.993, 8.679], [2.538, 3.754, 10.341], [9.067, 2.102, 5.173], [3.673, 0.191, 10.626], [9.126, 8.83, 7.33], [2.806, 5.761, 11.999], [10.117, 4.784, 8.055], [3.852, 3.66, 6.342], [1.049, 8.034, 7.397], [4.353, 9.281, 10.059], [8.272, 7.332, 5.33], [5.706, 0.946, 7.9], [7.622, 2.117, 9.591], [0.198, 10.165, 8.797], [5.2, 6.271, 6.956], [8.322, 10.027, 5.135], [3.523, 3.583, 7.902], [0.844, 0.847, 9.644], [2.168, 4.275, 11.846], [0.55, 4.498, 12.004], [9.012, 8.942, 11.457], [2.605, 4.09, 5.43], [10.39, 8.672, 8.333], [1.999, 0.14, 10.554], [9.049, 6.193, 11.463], [8.649, 2.013, 10.876], [7.648, 9.853, 11.302], [9.704, 4.725, 11.184], [1.323, 4.971, 5.804], [8.034, 4.657, 5.527], [4.728, 7.453, 5.95], [4.507, 6.543, 8.404], [7.152, 0.854, 8.651], [3.943, 8.838, 6.246], [2.644, 7.42, 10.061], [4.949, 4.838, 6.252], [10.074, 4.652, 9.621], [9.481, 3.463, 7.35], [6.614, 1.457, 5.454], [8.233, 0.871, 7.432], [0.058, 4.29, 5.064], [7.306, 10.093, 9.681], [4.161, 0.472, 12.112], [3.825, 7.992, 9.132], [1.112, 4.947, 7.432], [1.286, 8.006, 5.785], [10.166, 1.572, 10.498], [3.9, 1.562, 9.686], [4.82, 10.1, 5.82], [6.773, 6.34, 7.218], [8.683, 3.506, 11.52], [10.103, 7.646, 9.524], [9.26, 3.594, 5.733], [5.319, 1.043, 6.31], [2.886, 2.73, 9.143], [3.09, 8.313, 12.652], [4.614, 0.661, 16.551], [9.29, 6.03, 7.415], [9.034, 8.709, 5.706], [0.013, 8.662, 5.056], [8.076, 6.075, 6.334], [2.578, 8.879, 5.396], [1.52, 6.485, 5.307], [8.101, 0.973, 5.809], [6.536, 9.196, 12.179], [2.354, 7.296, 11.691], [9.828, 7.605, 11.111], [0.741, 7.55, 11.882], [3.565, 8.89, 7.825], [4.25, 2.17, 5.914], [4.966, 9.757, 17.298], [8.046, 0.873, 11.852], [6.458, 5.684, 22.948], [-0.159, 2.215, 20.927], [3.746, 5.922, 23.047], [3.782, 9.762, 19.236], [5.627, 1.837, 17.05], [2.21, 8.912, 18.127], [8.359, 2.307, 17.81], [3.863, 2.019, 23.087], [7.77, 0.57, 23.089], [0.752, 1.992, 17.415], [6.809, 4.474, 19.76], [9.007, 9.136, 18.996], [5.628, 3.731, 11.845], [6.528, 7.612, 22.261], [0.964, 3.878, 21.478], [4.825, 7.634, 23.48], [10.044, 3.802, 23.067], [0.321, 6.749, 16.854], [3.989, 3.904, 19.298], [9.994, 2.458, 18.826], [2.271, 6.055, 14.99], [1.06, 10.426, 17.492], [7.74, 1.66, 20.573], [2.597, 6.049, 17.694], [9.121, 9.392, 22.882], [2.012, 6.466, 20.109], [3.926, 5.952, 19.207], [9.542, 4.623, 18.431], [6.822, 1.351, 18.628], [7.587, 8.37, 23.654], [7.873, 6.495, 21.116], [8.736, 5.421, 22.641], [5.254, 2.268, 21.654], [2.747, 2.703, 18.346], [2.277, 2.428, 22.005], [4.457, 5.709, 21.232], [-0.264, 10.744, 19.315], [1.892, 5.334, 22.484], [2.541, 0.311, 23.246], [8.046, 9.325, 21.172], [5.948, 4.19, 21.499], [1.229, 3.804, 19.358], [2.779, 9.561, 20.989], [9.957, 7.316, 19.492], [9.82, 7.081, 23.127], [3.736, 9.248, 22.717], [2.035, 7.666, 16.266], [5.799, 7.864, 17.185], [4.194, 3.969, 23.562], [5.054, 0.329, 23.207], [7.581, 3.609, 22.546], [9.859, 9.374, 17.226], [7.577, 7.362, 18.223], [8.206, 5.853, 19.294], [2.944, 3.611, 16.56], [8.948, 2.114, 22.424], [3.171, 0.916, 17.266], [-0.231, 0.664, 23.034], [4.612, 7.874, 19.057], [3.859, 5.281, 15.968], [6.39, 0.429, 21.581], [0.697, 5.916, 18.594], [4.628, 0.539, 14.953], [2.44, 7.662, 22.943], [1.25, 0.532, 21.514], [2.228, 1.007, 19.553], [0.856, 7.139, 21.735], [5.361, 9.083, 21.314], [7.393, 10.052, 18.359], [10.049, 5.325, 21.037], [0.398, 9.108, 21.85], [6.67, 8.215, 15.472], [6.059, 4.266, 9.682], [1.54, 9.519, 15.66], [5.732, 5.805, 12.771], [9.098, 8.178, 15.161], [5.251, 5.807, 17.485], [5.149, 4.458, 14.718], [4.701, 2.472, 13.388], [0.748, 4.146, 15.081], [1.349, 10.402, 13.369], [5.239, 0.633, 19.72], [4.096, 7.544, 15.929], [7.245, 4.213, 16.296], [2.589, 3.272, 12.999], [5.016, 8.958, 13.846]]}, "run_times": ["melt and quench of 2 cells with the learned potential PET-MAD, 64 runs (158 atoms): 2,806 to 4,915 s each on 4 vCPUs (AMD EPYC, Intel Xeon).", "r²SCAN relaxation, 125 runs (158 atoms): 82 to 870 s each on 16 vCPUs (AMD EPYC, Intel Xeon).", "HSE06 single point, 4 runs (158 atoms): 416 to 994 s each on 16 vCPUs (AMD EPYC, Intel Xeon)."]}